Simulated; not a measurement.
{"formula": "C12H14N4", "space_group": "P-1", "property": "spin–orbit splittings at the band edges", "method": {"name": "r²SCAN with spin–orbit coupling", "program": "dft", "known_error": "In our tests on 11 semiconductors with no atom heavier than tellurium, r²SCAN's split-off energies were typically 5% under the measured ones (in Carrier and Wei, arXiv:cond-mat/0403409), while its gaps are usually too narrow, and its spin splittings have had only one test against measurement (Sakano et al., arXiv:1205.3005)."}, "notes": ["The bands, and so the gap, were made self-consistent with spin–orbit coupling, with no atom moved.", "The crystal has an inversion, which with time reversal keeps every level twofold, so no band's spins are split.", "Coordinates of k are in the reciprocal axes of the conventional cell.", "The remaining notes are on the crystal's structure and ground state.", "In a crystal of molecules, the gap in r²SCAN+rVV10 was typically 35 to 45% narrower than by G₀W₀ in our tests."], "values": {"r²SCAN_gap_without_the_coupling_eV": 2.37, "r²SCAN_gap_with_the_coupling_eV": 2.37, "valence_top_at": "near k = (0.5, −0.42, 0.5)", "conduction_bottom_at": "zone-boundary point k = (0, 0.5, −0.5)", "valence_spin_splitting_meV": 0, "valence_spin_splitting_coefficient_α_eV_Å": 0, "conduction_spin_splitting_meV": 0, "conduction_spin_splitting_coefficient_α_eV_Å": 0}, "structure": {"cell": {"a": 4.797, "b": 5.087, "c": 10.033, "alpha": 105.15, "beta": 93.02, "gamma": 93.26}, "sites": [["C", "2i", 0.0292, 0.3601, 0.1009], ["C", "2i", 0.1778, 0.7276, 0.0054], ["C", "2i", 0.2093, 0.5899, 0.108], ["C", "2i", 0.2409, 0.0542, 0.6313], ["C", "2i", 0.259, 0.34, 0.6035], ["C", "2i", 0.4281, 0.6873, 0.2211], ["H", "2i", 0.0485, 0.249, 0.1791], ["H", "2i", 0.0314, -0.0034, 0.6575], ["H", "2i", 0.0696, 0.4466, 0.6299], ["H", "2i", 0.2908, 0.8945, 0.5407], ["H", "2i", 0.2947, 0.3329, 0.496], ["H", "2i", 0.3172, 0.9041, 0.0089], ["H", "2i", 0.4929, 0.3144, 0.2647], ["N", "2i", 0.4457, 0.07, 0.748], ["N", "2i", 0.5003, 0.5228, 0.3036]], "relaxed_in": "r²SCAN+rVV10", "starting_structure": "a measured one from the Crystallography Open Database"}, "ground_state": {"method": "r²SCAN+rVV10", "program": "dft", "energy_above_hull_meV_per_atom": 167, "magnetic_order": "none"}, "notes_on_the_results": {"notes": ["Without the coupling, neither edge is a threefold level that lies clear of the other bands, so no split-off energy is given."]}, "run_times": {"this_property": ["r²SCAN single point, 2 runs (30 atoms): 4 s (50 k-points) and 10 s (168 k-points) on 16 vCPUs (AMD EPYC).", "r²SCAN single point with band energies, 2 runs (30 atoms, 50 k-points): 7 s (bands at 29 k-points) and 8 s (bands at 156 k-points) on 16 vCPUs (AMD EPYC).", "r²SCAN+SOC single point with band energies (30 atoms, 50 k-points, with a search for the band edges over many further k-points): 12 s on 16 vCPUs (AMD EPYC).", "Together these used 11 vCPU-minutes."]}}